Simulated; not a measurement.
{"formula": "Pd6Ag5Bi", "space_group": "Cmmm", "property": "plasma frequency and Fermi velocity", "method": {"name": "r²SCAN", "program": "The DFT code and BoltzTraP2 26.3.1", "known_error": "In our tests on 28 metals, its plasma frequencies missed the measured ones by 13% in the median and were mostly too high, most of all in the magnets Fe and FeSn, at 1.7 and 2.6 times the measured."}, "notes": ["BoltzTraP2 interpolated the bands from 430 irreducible k-points. The sums over the Fermi surface are at 300 K, without spin–orbit coupling. The plasma frequency is Drude's, unscreened. All electrons are taken to have one mean free path λ, which isn't calculated. Correlations that make electrons heavier are left out."], "structure": {"cell": {"a": 4.268, "b": 12.724, "c": 7.35}, "sites": [["Pd", "4k", 0, 0, 0.2527], ["Pd", "8n", 0, 0.3349, 0.2471], ["Ag", "2b", 0.5, 0, 0], ["Ag", "4i", 0, 0.1671, 0], ["Ag", "4j", 0, 0.1757, 0.5], ["Bi", "2c", 0.5, 0, 0.5]], "relaxed_in": "r²SCAN", "starting_structure": "a calculated one from the Alexandria database"}, "values": {"plasma_frequency_eV": 4.4, "rms_fermi_velocity_1e5_m_per_s": 6.6, "resistivity_times_mean_free_path_1e-16_ohm_m2": 18.0, "lowest_plasma_frequency_eV": 3.73, "highest_plasma_frequency_eV": 5.01, "resistivity_times_mean_free_path_along_best_axis_1e-16_ohm_m2": 14.9, "resistivity_times_mean_free_path_along_worst_axis_1e-16_ohm_m2": 22.7}, "ground_state": {"method": "r²SCAN", "program": "dft", "energy_above_hull_meV_per_atom": 13, "magnetic_order": "none"}, "notes_on_the_results": {"notes": ["The plasma frequency is 5.01 eV along c, 4.38 along a and 3.73 along b, with a root mean square of 4.40. On their own k-mesh, these sums have 0.28 states per eV and atom at the Fermi level.", "The resistivity times λ is 14.9 × 10⁻¹⁶ Ω m² along c, 18.2 along a and 22.7 along b, with a harmonic mean of 18.0.", "The remaining notes are on the crystal's structure and ground state.", "Another structure of this formula, one from Alexandria in space group Immm, lies 6 meV per atom below the crystal."]}, "run_times": {"this_property": ["r²SCAN single point with band energies, 5 runs (12 atoms, 216 k-points): from 16 s (bands at 430 k-points) to 65 s (bands at 320 k-points) on 16 vCPUs, summing to 2.6 min.", "BoltzTraP2, band interpolation and Boltzmann transport, 3 runs (12 atoms, 5 bands): from 6 s (83 irreducible k-points) to 9 s (192 irreducible k-points) on 4 vCPUs (AMD EPYC), summing to 22 s.", "Together these used 43 vCPU-minutes."]}}